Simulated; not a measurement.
{"formula": "Ti2Ni3Pd3", "space_group": "Pmmm", "property": "optical response and colour of a metal", "method": {"name": "r²SCAN", "program": "dft", "known_error": "In our tests on 21 metals, its reflectance near 633 nm missed the measured one by 4 percentage points in the median, but by 19 to 28 in copper, TiN and AuAl₂, and in an earlier test by 38 in VN."}, "notes": ["The spectrum is that of independent particles, without local fields or spin–orbit coupling. The free electrons' damping isn't calculated, but taken as 0.1 eV. The transitions between bands are smeared by 0.1 eV, and their lifetimes, which would smooth peaks and dips, are left out.", "A reflectance is a flat surface's at normal incidence, and the colour is that of its mirror reflection in daylight. They and ε are means over polarisations. The film is free-standing and has that mean ε, and the sunlight is AM1.5G. The sphere is far smaller than the wavelength, and a value for a range is a mean over photon energy.", "The lowest plasmon is taken as the first energy at which ε₁ rises through zero with an ε₂ under 2, or under 5 if that zero is sharp. The strongest peak of energy loss can lie far higher. Over 8 eV ε₁ often grazes zero, so the plasmon can be many eV wide, and another zero could have counted. Its energy hasn't been tested against measurement."], "structure": {"cell": {"a": 3.747, "b": 3.77, "c": 7.439}, "sites": [["Ti", "2q", 0, 0, 0.2432], ["Ni", "1b", 0.5, 0, 0], ["Ni", "2t", 0.5, 0.5, 0.2437], ["Pd", "1d", 0.5, 0, 0.5], ["Pd", "1e", 0, 0.5, 0], ["Pd", "1g", 0, 0.5, 0.5]], "relaxed_in": "r²SCAN", "starting_structure": "a calculated one from the Alexandria database"}, "values": {"unscreened_plasma_energy_of_free_electrons_eV": 2.28, "least_unscreened_plasma_energy_over_polarisations_eV": 2.17, "polarisation_of_plasmon_and_onset": "none, as they are those of the mean ε", "lowest_plasmon_eV": 10.55, "interband_onset_eV": null, "reflectance_percent": {"450 nm": 68, "550 nm": 67, "633 nm": 66, "650 nm": 66}, "permittivity_at_633_nm": {"ε1": 2.6, "ε2": 47}, "interband_ε2": {"0.5 eV": 6.8, "0.75 eV": 11, "1 eV": 29, "1.25 eV": 48, "1.5 eV": 53, "2 eV": 46, "3 eV": 24, "5 eV": 7.2}, "colour_CIELAB": {"L*": 85, "a*": -1, "b*": -1, "C*": 1}, "sunlight_absorbed_by_an_opaque_piece_percent": 36, "daylight_through_a_10_nm_film_percent": 8, "width_of_hyperbolic_range_eV": 0.0, "absorption_of_a_small_sphere_in_water_um2_per_um3": {"400 to 700 nm": 7.4, "700 to 1350 nm": 1.6}, "mean_interband_ε2_from_800_to_2500_nm": 30}, "ground_state": {"method": "r²SCAN", "program": "dft", "energy_above_hull_meV_per_atom": 61, "magnetic_order": "none"}, "notes_on_the_results": {"notes": ["The free electrons' plasma energy is 2.28 eV (2.2 along a, 2.3 along b and 2.4 along c). The mean ε₁ first rises through zero at 0.36 eV, but with an ε₂ of 24 that is too damped to count as a plasmon. The lowest zero that is sharp, or has little loss, is the plasmon at 10.55 eV.", "Up to 8 eV, the mean ε₂ of the transitions between bands has a local peak of 63 at 1.7 eV. It is already over 1 at 0.3 eV, the lowest energy that is looked at, so no onset is given. A clear window, in which it stays under 1 just above the plasmon, is looked for only where the plasmon lies under 5 eV.", "The absorption of a small sphere of it in water has no strong, clear peak between 0.5 and 5 eV, but rises to 76 μm² per μm³ by 5 eV. The sphere's plasmon needs ε₁ near −3.5 and a small ε₂.", "From 2.09 eV to 2.20 eV, ε₁ is negative for one polarisation and positive for another, and that is the widest of several such stretches. But to count as hyperbolic it has to be larger in size than ε₂ in both, and no such range is 0.05 eV wide. Within that stretch it comes nearest at 2.16 eV, where ε is 3.3 + 49i along a, 0.17 + 47i along b and −2.5 + 43i along c."]}, "run_times": {"this_property": ["r²SCAN single point with independent-particle optics (8 atoms, 512 k-points, 142 bands, k·p interpolation between the k-points): 2.8 min on 4 vCPUs (AMD EPYC)."]}}